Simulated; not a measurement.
{"film": "Ni2Si", "face": "δ-Ni₂Si(100)", "precursor": "Ni(iPr-amd)2", "co_reactants": ["Si2H6"], "abbreviations": {"HiPr-amd": "N,N'-diisopropylacetamidine, C8H18N2", "iPr-amd": "N,N'-diisopropylacetamidinate, C8H17N2"}, "about": "A calculated cycle of thermal atomic layer deposition (ALD), in growth on one face of the film itself, so it says nothing of nucleation on another material. Its values are calculated, and use a measurement only where they say so. The precursor and the process may never have been tried, and volatility wasn't calculated. * marks an adsorbed species, (g) a gas and (s) a solid. Formulas show which atoms are joined, and no multiple bonds.", "caveat": "In rev-vdW-DF2's tests of this slab with Cl, CO and an adatom, a finer k-mesh than the energies' moved an energy of adsorption by up to 0.007 eV (0.5%), a wider cell (where the site was the same) by 0.009 eV (0.7%), and more held layers by 0.07 eV (5.0%), where the percentages are of those energies' mean size. The film is taken to be this form of the crystal, though it may grow in another, or be amorphous.", "series": ["Thermal ALD on δ-Ni₂Si(100) with Si2H6, in which the metal's precursor changes", "Thermal ALD on δ-Ni₂Si(100) from Ni(iPr-amd)2, in which the co-reactant changes", "Thermal ALD from Ni(iPr-amd)2 and Si2H6, in which the film or its face changes"], "conditions": "Ni(iPr-amd)2 at 10 Pa for 2 s, then Si2H6 at 100 Pa for 10 s, each followed by 5 s in vacuum.", "method": {"slab": "The slab was cut from the crystal at rev-vdW-DF2's lattice (a = 5.016, b = 3.715, c = 7.040 Å), and is 6.9 Å thick, with its lowest 44% of atoms held and Ni outermost. In rev-vdW-DF2 it had the lowest surface energy, by only 1 to 3%, of 57 endings of 9 low-index faces that aren't polar, each in its smallest cell, at chemical potentials midway between those of the film's equilibria with its two neighbouring solids.", "dft": "Plane-wave PAW DFT in our DFT code. Each adsorbed fragment and each step was calculated alone on a slab about 11 to 14 Å wide. Learned potentials proposed poses and paths, and rev-vdW-DF2 gave the structures and the adsorbates' harmonic vibrations. r²SCAN+rVV10, optB88-vdW and RPBE are single points on those. optB88-vdW is close kin to rev-vdW-DF2, so their agreement shows little. RPBE has no dispersion, and can leave a molecule unbound on those structures, which acts as a false barrier to its landing, so its kinetics means little for bulky precursors.", "network": "The steps were listed by rule: the loss of each ligand, the scissions of small fragments, chosen transfers of H and of ligands, and the ways to volatile products. A step outside that list may be faster. A metal complex or silane that any of our cycles doses is taken only in the pose in which it lands, even where a step makes it on the face. Some have a form that is lower by 0.2 to about 2 eV, so such a step can be far too slow. A larger ligand breaks down only by the one or two routes that a rough search with the learned potential PET-MAD found easiest, and takes H in one order. That choice matters: for one Ru precursor, adding other cycles' carbon fragments cut the growth 7 to 600 times, and the precursor's own deposition thousands of times.", "rates": "Harmonic transition-state theory, on the adsorbates' own modes less a saddle's lowest, with those under 50 cm⁻¹ raised to that, and ideal gases with their full entropy. There's no tunnelling, and equivalent paths count once. Diffusion and a molecule's landing in its adsorbed state are assumed to have no barrier. An atom joins or leaves a solid, with no barrier, as a bare adatom. On a flat face a lone one usually lies well above the solid, so the last ligand may leave more easily at a real step or island. A metal atom can also do so with one of the face's O, as at a kink, and in a further run with one halogen. Either can give etching, which may or may not be real. Where DFT's layers of a compound film's own elements, or of Al or Zn, gather into islands, atoms also pass straight between those and the solids, which can speed etching as well as growth, though a step's values are a lone adatom's. Other atoms first have to leave theirs.", "simulation": "Our own mean-field rate equations, with 15 sites a nm² and nothing fitted to measurements, ran from the clean face for up to 100 cycles. Residues can go on building up for thousands, so even a growth that isn't marked as still changing may later fall, or stop. By-products never return, one with a metal, Si or B but no C or H leaves no faster than its vapour pressure in that functional allows (where it isn't also a reactant, and the calculated solids and 100 Pa of O2 can make it up; RPBE's is often many powers of ten above the others', and can give false etching), and the face keeps its structure. In a cycle, residues stay on top and block the face, and a solid that their chemical potentials favour is only noted. The precursor was also run by itself, on the steps that all its cycles on this face share, and once more with its metal's carbides, nitrides, oxides and phosphides free to grow and one atomic layer of the film within reach. Any carbon of its own can also become graphite, with no barrier, in a third such run, and in no other. In those three its own O, and its N except on a nitride, are crowded as its other fragments are. No other solid has a surface of its own, so the model can miss the growth of an oxide that ends a real window. The cycles ended sooner only where they repeated exactly, or were very slow to integrate. Any others are marked as still changing if their deposit varied by over 5% plus 0.005 atoms a nm² in the last 30, unless they swing. A swing's mean can depend on the time steps. The metal and each calculated compound of the film's two elements can grow, with no barrier to nucleation or to mixing, though a bare metal atom reaches a compound only through its pure solid, and one atomic layer of the earlier film can react in each cycle, or in the whole of a reactant's run by itself. Many windows rest on that depth. Si or B that nothing takes up stays adsorbed, so its dose limits itself by assumption. Bare foreign adatoms that are under 1e-20 a site name no solid, unless the face also holds islands of them, or bare carbon chains.", "crowding": "A fragment's binding weakens as in DFT's layers of it, or of one with the same two or more atoms other than H, and steeply beyond the densest, which a small cell can make too sharp for a large ligand. Any other, and NH3, is raised by the layer's spreading pressure times its van der Waals footprint, and if it's volatile by at most its binding. Any attraction in DFT's layers is left out, unless single atoms gather into islands. A gas with a calculated vapour pressure counts as volatile above 1e-4 Pa, a sharp switch that can itself start or stop the growth. Only this cycle's own layers lend their curves, so another cycle on this face may crowd the same fragment differently. A molecule that may lie on top of the layer takes almost no room, so one that evaporates slowly can pile up past a layer. A metal complex's saddle is raised as its reactants are, and any other by the mean of its two sides. There are no hydrogen bonds between unlike species, so NH3 and H2O are hindered too much. In 5678 of our rev-vdW-DF2 calculations of a fragment or a saddle in a layer of another, made after this rule was chosen, the mean rise was 0.52 eV, and 0.80 eV by this rule, whose mean error was 0.50 eV (77% of the rises' mean size). 40% of those layers were of O, CO, Cl or F, and 75% on pure metals. A full layer can jam, since a step's products need their whole size in it, which can give a false lack of growth. Growth can be very sensitive to those sizes: making one residue 7% smaller cut one cycle's a hundredfold, and giving fragments that differ only in H their own sizes, in place of one, moved some onsets by over 200 K, in several functionals alike. The model also assumes that H crowds only H, that bare metal atoms crowd only each other, that a co-reactant's own O, N, halogen, Si, B, Al or Zn species crowd only each other (but for O beside a halide or oxide precursor), and that all the rest crowd each other. In DFT's layers those groups do crowd each other. The assumption stands in for a real layer's defects and for reactions on top of it, so the groups' amounts can add up to more than a real face holds. One further run has a single group. Where a layer was calculated in two cells, and its lone fragment binds more strongly in the wider one than in the narrower, that gain is left out, as is any smaller repulsion."}, "checks_against_measurements": ["This model missed our pass mark against published processes (70% of each outcome right, and temperatures within 50 K, better than guessing their median and 75% in order). So did an earlier version, whose cases guided its changes. It ran at its own doses, on flat faces, and is fitted to no case, but wasn't built blind to any. Growth counted, self-limited or not, at any temperature that the paper tried, unless one foreign solid stayed favoured. The figures are rev-vdW-DF2's. Its new cases are too few for a pass. Of 6 processes that grew the metal, it grew it in 3, but all of those are just old cases with one more dose. In 6 that grew an oxide or a nitride, it grew no metal, but nothing else either. For 7 precursors, its temperatures of decomposition were a mean 219 K from the published ones (42% of the absolute temperature; +162 K with its sign), or 120 K (23%; +40 K) if their carbon can become graphite, against 85 K for guessing their median. Many of the published ones are only upper bounds, and one is disputed. On the old cases, which are no test of the changes, it grew the metal in 19 of the 24 that did (RPBE in 4, and rev-vdW-DF2 in 2 if every adsorbate crowds every other), and wrongly in 3 of the 11 that didn't. It was off by 78 K (16%; +58 K) in 18 lowest reported temperatures of growth, against 47 K for guessing, and by 267 K (50%; +255 K) in 8 of decomposition, or 126 K (24%; +37 K) with graphite, against 86 K. Temperatures outside 50 to 650 °C count as those ends, and without graphite 9 of the 15 precursors didn't decompose below 650 °C. Most of the processes that grew the metal burn the ligands of Ru, Rh or Ir, and none confirms the model's growth from a chloride, or of a silicide or an aluminide.", "Against the tabulated enthalpies of 26 whole reactions of 12 precursors (halides, carbonyls and RuO₄), for each molecule of precursor, the mean absolute error was 1.57 eV (47% of the mean size) in rev-vdW-DF2, 1.59 (47%) in r²SCAN+rVV10, 1.94 (57%) in optB88-vdW and 1.76 (52%) in RPBE. Every one was too far uphill in every method, so the methods' spread doesn't show this error. VASP repeated three of them in all but RPBE, and was a further 0.05 to 0.36 eV uphill (2% to 13% of the error). In rev-vdW-DF2, 93 differences between them of over 0.3 eV (5.1 on average) were 15% off, and 95% had the right sign. So rev-vdW-DF2 missed our pass mark (0.5 eV and 15%). For 3 that burn two precursors' ligands, the mean absolute error was 5.53 eV (8.9% of the mean size) in rev-vdW-DF2, 4.46 (7.1%) in r²SCAN+rVV10, 5.67 (9.1%) in optB88-vdW and 4.88 (7.8%) in RPBE. So rev-vdW-DF2 missed our pass mark (the same).", "Against 15 barriers of small molecules on Ru, Rh, Ir and NiAl, derived from measurements (three are those of functionals that match molecular beams, one of them RPBE), the mean absolute error was 0.41 eV (46% of the mean size) in rev-vdW-DF2, 0.50 (55%) in r²SCAN+rVV10, 0.35 (39%) in optB88-vdW and 0.16 (18%) in RPBE. On average rev-vdW-DF2 put the 7 from the gas 0.56 eV (77%) too low, the 5 splittings on the surface 0.29 eV (31%) too low and the 3 recombinations 0.28 eV (22%) too high. In rev-vdW-DF2, 29 differences between them of over 0.2 eV (0.87 on average) were 58% off, and 86% had the right sign. So rev-vdW-DF2 missed our pass mark (0.2 eV and 25%, with differences under 50% off and 85% right in sign). RPBE met it. Trends between faces are barely tested. No measured case had a halogen, a precursor or a large ligand, or was on Mo or a silicide.", "Against 9 binding energies of H, O and small molecules on Ru, Rh and Ir, derived from measurements, the mean absolute error was 0.33 eV (29% of the mean size) in rev-vdW-DF2, 0.49 (43%) in r²SCAN+rVV10, 0.33 (29%) in optB88-vdW and 0.29 (25%) in RPBE. In rev-vdW-DF2, all of them were too strong. RPBE's error is mostly that of NH₃ and two alkanes, which it binds too weakly or not at all. In rev-vdW-DF2, 7 differences between them of over 0.2 eV (0.61 on average) were 25% off, and 100% had the right sign. So rev-vdW-DF2 missed our pass mark (0.2 eV and 25%, with differences under 50% off and 85% right in sign). Trends between faces are barely tested. No measured case had a halogen, a precursor or a large ligand, or was on Mo or a compound."], "this_network": {"fragments": 72, "steps": {"with a saddle": 104, "with an estimated top": 1}, "layers": 16}, "how_steps_are_given": "Each functional's list is the reaction energy and the barrier (electronic, in eV), and log10 of the rate constant per second at 200, 300 and 400 °C. All are for the bare face, and count from reactants that lie apart, so crowding changes them. A rate is the constant times each reactant's coverage, and a landing's is for one site at its dose's pressure. The bonds and the prefactor are rev-vdW-DF2's, and the prefactor goes with the electronic barrier at 300 °C. The lists of fastest steps rank only scissions, chosen transfers and desorption, and not additions or most other reverse steps, which may be faster.", "cycle": {"simulation": "rev-vdW-DF2's at 75 °C", "outcome": "growth, off the film's composition, with solid C favoured; the deposit rises steeply with a longer dose of Ni(iPr-amd)2, to several layers", "its last cycle's balance for each Ni atom, to two figures, without traces but with side reactions, which an endless supply of gas can make huge": "Ni(iPr-amd)2(g) + Si2H6(g) → NiSi2(s) + 2 CH3CH(CH3)NC(CH3)NC(CH3)CH3(g) + 4 H2(g)", "route": "One closed route along that cycle's net flows, for one unit of NiSi2. Others run beside it, so its net reaction needn't be the balance.", "net": {"reaction": "Ni(iPr-amd)2(g) + Si2H6(g) → NiSi2(s) + 2 CH3CH(CH3)NC(CH3)NC(CH3)CH3(g) + 4 H2(g)", "electronic energy, and free energy at 200, 300 and 400 °C with each gas at 1 bar, in eV": {"rev-vdW-DF2": [-0.75, -3.77, -4.31, -4.84], "r²SCAN+rVV10": [-0.51, -3.52, -4.06, -4.6], "optB88-vdW": [-3.38, -3.92, -4.46], "RPBE": [-0.99, -4.0, -4.54, -5.08]}, "by_other_methods": {"about": "Enthalpy at 298 K, partly from measurement. The gases and the solid's free atoms are in each method, in Gaussians, with rev-vdW-DF2's vibrations. The atoms condense by their elements' measured enthalpies of sublimation (CRC Handbook, 2000), and a compound forms from its elements in rev-vdW-DF2. It has no spin–orbit coupling, whose lowering of a heavy atom would put deposition further downhill. No rate or simulation uses it. Against the tabulated enthalpies of 12 reductions of gaseous halides and oxides by H₂, the mean absolute error was 0.46 eV (20% of the mean size) in ωB97M-V, 0.55 (23%) in ωB97M(2) and 0.35 (15%) in CCSD(T). So ωB97M-V missed our pass mark (0.5 eV and 15%). On the 26 reactions by which the slabs' methods were checked, the mean absolute error was 0.72 eV (21% of the mean size) in ωB97M-V, 0.85 (25%) in ωB97M(2) and 0.32 (9.4%) in CCSD(T). On the 3 that burn ligands, the mean absolute error was 1.68 eV (2.7% of the mean size) in ωB97M-V, 1.68 (2.7%) in ωB97M(2) and 0.32 (2.1%) in CCSD(T) (on the 1 that gave a value). No scored case had Rh or Ir. The double hybrid ωB97M(2) can break down on Ni and Co complexes: it gives 4.0 eV for Ni(CO)4 → Ni + 4 CO, over twice CCSD(T)'s 1.9. No scored case had Co.", "enthalpy_at_25_°C_eV": {"ωB97M-V": -0.95, "ωB97M(2)": -0.72}}}, "doses": [{"dose": "Ni(iPr-amd)2", "sum": "Ni(iPr-amd)2(g) + 2 Si* → NiSi2(s) + 2 CH3CH(CH3)NC(CH3)NC(CH3)CH3(g) + H2(g)", "steps": [{"step": "Ni(iPr-amd)2(g) → Ni(iPr-amd)2*", "rev-vdW-DF2": [-3.2, 0.0, 3.6, 3.6, 3.6], "r²SCAN+rVV10": [-3.63, 0.0, 3.6, 3.6, 3.6], "optB88-vdW": [-3.41, 0.0, 3.6, 3.6, 3.6], "RPBE": [0.15, 0.15, -7.3, -6.9, -6.6]}, {"step": "Ni(iPr-amd)2* → Ni(iPr-amd)* + iPr-amd*", "note": "Its top is the highest of several saddles.", "rev-vdW-DF2": [-1.84, 7.5, 8.6, 9.4], "r²SCAN+rVV10": [-1.83, 0.83, 5.0, 6.5, 7.6], "optB88-vdW": [-1.7, 7.5, 8.6, 9.3], "RPBE": [-1.78, 9.9, 10.5, 11.0], "bonds_at_the_saddle": "Ni–N 3.41 Å", "log10_prefactor": 13.8}, {"step": "Ni(iPr-amd)* → Ni(CH3CH(CH3)NC(CH3)NC(CH3)CH3)* + H*", "rev-vdW-DF2": [0.1, 0.62, 8.6, 9.6, 10.2], "r²SCAN+rVV10": [0.09, 0.62, 8.6, 9.5, 10.2], "optB88-vdW": [0.21, 0.74, 7.3, 8.5, 9.3], "RPBE": [-0.22, 0.25, 12.5, 12.8, 13.0], "bonds_at_the_saddle": "C–H 1.55 Å", "log10_prefactor": 15.0}, {"step": "Ni(CH3CH(CH3)NC(CH3)NC(CH3)CH3)* → Ni* + CH3CH(CH3)NC(CH3)NC(CH3)CH3*", "rev-vdW-DF2": [0.13, 0.27, 9.4, 10.0, 10.3], "r²SCAN+rVV10": [0.21, 0.33, 8.8, 9.4, 9.8], "optB88-vdW": [0.09, 0.23, 9.8, 10.3, 10.6], "RPBE": [0.13, 0.35, 8.5, 9.2, 9.7], "bonds_at_the_saddle": "Ni–N 2.71 Å", "log10_prefactor": 12.3}, {"step": "iPr-amd* → CH3CH(CH3)NC(CH3)NC(CH3)CH3* + H*", "rev-vdW-DF2": [0.19, 0.95, 4.9, 6.4, 7.4], "r²SCAN+rVV10": [0.11, 0.83, 6.1, 7.4, 8.3], "optB88-vdW": [0.34, 1.12, 3.0, 4.9, 6.1], "RPBE": [0.17, 0.93, 5.0, 6.5, 7.5], "bonds_at_the_saddle": "C–H 1.49 Å", "log10_prefactor": 14.7}, {"step": "CH3CH(CH3)NC(CH3)NC(CH3)CH3* → CH3CH(CH3)NC(CH3)NC(CH3)CH3(g)", "times": "2", "rev-vdW-DF2": [2.45, 2.45, -5.5, -1.1, 2.0], "r²SCAN+rVV10": [2.8, 2.8, -9.2, -4.1, -0.6], "optB88-vdW": [2.47, 2.47, -5.7, -1.2, 1.9], "RPBE": [0.6, 0.6, 13.0, 13.1, 13.1], "log10_prefactor": 20.5}, {"step": "2 H* → H2*", "rev-vdW-DF2": [-0.04, 0.4, 9.3, 10.1, 10.7], "r²SCAN+rVV10": [-0.05, 9.7, 10.4, 10.9], "optB88-vdW": [-0.09, 0.4, 9.4, 10.2, 10.7], "RPBE": [-0.01, 0.47, 8.7, 9.6, 10.2], "bonds_at_the_saddle": "H–H 1.59 Å", "log10_prefactor": 13.7}, {"step": "H2* → H2(g)", "rev-vdW-DF2": [0.58, 0.58, 9.0, 9.9, 10.6], "r²SCAN+rVV10": [0.73, 0.73, 7.4, 8.6, 9.5], "optB88-vdW": [0.52, 0.52, 9.7, 10.5, 11.1], "RPBE": [11.2, 11.7, 12.1], "log10_prefactor": 15.0}, {"step": "Ni* → Ni(s)", "reaction_energy_eV": {"rev-vdW-DF2": -0.06, "r²SCAN+rVV10": -0.2, "optB88-vdW": -0.02, "RPBE": 0.08}}, {"step": "1/2 Ni(s) + Si* → 1/2 NiSi2(s)", "times": "2", "reaction_energy_eV": {"rev-vdW-DF2": -0.05, "r²SCAN+rVV10": -0.16, "optB88-vdW": -0.03, "RPBE": 0.04}}]}, {"dose": "Si2H6", "sum": "Si2H6(g) → 3 H2(g) + 2 Si*", "steps": [{"step": "Si2H6(g) → Si2H6*", "rev-vdW-DF2": [-3.0, 0.0, 5.0, 5.0, 4.9], "r²SCAN+rVV10": [-3.45, 0.0, 5.0, 5.0, 4.9], "optB88-vdW": [-2.71, 0.0, 5.0, 5.0, 4.9], "RPBE": [-2.06, 0.0, 5.0, 5.0, 4.9]}, {"step": "Si2H6* → SiH3SiH2* + H*, with no saddle by assumption", "note": "Many starts of Si2H6* fell apart as they relaxed on the learned potential PET-MAD, so the simulation lets it split and rejoin with no saddle, beside any path that has one. DFT didn't test that.", "reaction_energy_eV": {"rev-vdW-DF2": -0.13, "r²SCAN+rVV10": -0.14, "optB88-vdW": -0.1, "RPBE": -0.1}}, {"step": "SiH3SiH2* → SiH2* + SiH3*", "rev-vdW-DF2": [-0.35, 9.0, 9.6, 10.0], "r²SCAN+rVV10": [-0.5, 0.41, 8.6, 9.3, 9.7], "optB88-vdW": [-0.21, 0.39, 8.8, 9.4, 9.9], "RPBE": [-0.21, 0.42, 8.4, 9.1, 9.6], "bonds_at_the_saddle": "Si–Si 3.44 Å", "log10_prefactor": 12.9}, {"step": "SiH3* → SiH2* + H*", "rev-vdW-DF2": [9.9, 10.5, 11.0], "r²SCAN+rVV10": [0.43, 0.43, 9.4, 10.1, 10.7], "optB88-vdW": [0.39, 0.41, 9.6, 10.3, 10.8], "RPBE": [0.35, 9.9, 10.5, 11.0], "bonds_at_the_saddle": "Si–H 2.37 Å", "log10_prefactor": 13.8}, {"step": "SiH2* → SiH* + H*", "times": "2", "rev-vdW-DF2": [0.03, 0.34, 10.3, 10.8, 11.2], "r²SCAN+rVV10": [0.02, 0.41, 9.5, 10.2, 10.7], "optB88-vdW": [0.06, 9.9, 10.5, 10.9], "RPBE": [-0.06, 0.3, 10.6, 11.1, 11.5], "bonds_at_the_saddle": "Si–H 2.30 Å", "log10_prefactor": 13.8}, {"step": "SiH* → Si* + H*", "times": "2", "rev-vdW-DF2": [-0.02, 0.22, 11.4, 11.7, 12.0], "r²SCAN+rVV10": [0.17, 0.29, 10.7, 11.1, 11.5], "optB88-vdW": [0.01, 0.29, 10.7, 11.2, 11.5], "RPBE": [-0.05, 9.9, 10.5, 10.9], "bonds_at_the_saddle": "Si–H 1.91 Å", "log10_prefactor": 13.7}, {"step": "2 H* → H2*", "times": "3", "values": "as above"}, {"step": "H2* → H2(g)", "times": "3", "values": "as above"}]}]}, "competing_reactions": {"fastest_steps_of_each_reactant_and_ligand": {"Ni(iPr-amd)2*": [{"step": "Ni(iPr-amd)2* → Ni(iPr-amd)* + iPr-amd*", "values": "as above"}, {"step": "Ni(iPr-amd)2* → Ni(CH3CH(CH3)NC(CH3)NC(CH3)CH3)(iPr-amd)* + H*", "rev-vdW-DF2": [-0.75, 0.9, 4.4, 5.8, 6.9], "r²SCAN+rVV10": [-0.74, 0.92, 4.2, 5.7, 6.7], "optB88-vdW": [-0.54, 0.97, 3.7, 5.2, 6.3], "RPBE": [-0.34, 1.11, 2.2, 4.0, 5.3], "bonds_at_the_saddle": "C–H 1.70 Å", "log10_prefactor": 13.7}, {"step": "Ni(iPr-amd)2* + H* → Ni(iPr-amd)* + HiPr-amd*", "note": "Its top isn't a converged saddle, but is held where a learned potential's was.", "rev-vdW-DF2": [-1.86, 0.6, 2.9, 4.6], "r²SCAN+rVV10": [-1.86, 1.45, -0.6, 1.9, 3.7], "optB88-vdW": [-1.7, 1.45, -0.6, 1.9, 3.7], "RPBE": [-1.98, 1.58, -2.0, 0.7, 2.7], "log10_prefactor": 14.6}, {"step": "Ni(iPr-amd)2* → Ni(iPr-amd)2(g)", "rev-vdW-DF2": [3.2, 3.2, -11.6, -5.8, -1.7], "r²SCAN+rVV10": [3.63, 3.63, -16.3, -9.6, -5.0], "optB88-vdW": [3.41, 3.41, -13.9, -7.7, -3.3], "RPBE": [-0.15, 0.0, 13.0, 13.1, 13.1], "log10_prefactor": 22.3}], "Si2H6*": [{"step": "Si2H6* → SiH3SiH2* + H*", "rev-vdW-DF2": [-0.13, 0.02, 13.0, 13.1, 13.1], "r²SCAN+rVV10": [-0.14, 0.01, 13.0, 13.1, 13.1], "optB88-vdW": [-0.1, 0.04, 12.9, 12.9, 13.0], "RPBE": [-0.1, 0.03, 12.9, 13.0, 13.0], "bonds_at_the_saddle": "Si–H 2.08 Å", "log10_prefactor": 13.3}, {"step": "Si2H6* → 2 SiH3*", "rev-vdW-DF2": [-0.85, 0.8, 4.6, 6.2, 7.4], "r²SCAN+rVV10": [-1.06, 0.95, 2.9, 4.8, 6.2], "optB88-vdW": [-0.7, 0.67, 5.9, 7.3, 8.3], "RPBE": [-0.66, 0.83, 4.2, 5.9, 7.1], "bonds_at_the_saddle": "Si–Si 3.29 Å", "log10_prefactor": 13.2}, {"step": "Si2H6* → Si2H6(g)", "rev-vdW-DF2": [3.0, 3.0, -14.2, -8.6, -4.7], "r²SCAN+rVV10": [3.45, 3.45, -19.0, -12.5, -8.0], "optB88-vdW": [2.71, 2.71, -11.1, -6.0, -2.5], "RPBE": [2.06, 2.06, -4.2, -0.3, 2.4], "log10_prefactor": 17.8}], "iPr-amd*": [{"step": "iPr-amd* → CH3CH(CH3)NC(CH3)NC(CH3)CH3* + H*", "values": "as above"}]}, "the_precursor_alone": {"about": "One dose and purge of the precursor on the clean face at 400 °C, in rev-vdW-DF2's simulation.", "gases_given_off_less_taken_up_per_nm2": {"CH3CH(CH3)NC(CH3)NC(CH3)CH3(g)": 1300, "H2(g)": 760, "Ni(iPr-amd)2(g)": -680, "C2H2(g)": 51, "HCN(g)": 37, "CH2CNH(g)": 0.39, "CH3C(CH2)NC(CH3)NC(CH3)CH3(g)": 0.051}, "left_on_each_nm2": {"C2*": 4.9, "Ni*": 3.9}, "one_of_its_routes": "Ni(iPr-amd)2(g) → Ni(s) + 2 CH3CH(CH3)NC(CH3)NC(CH3)CH3(g) + H2(g)", "steps": [{"step": "Ni(iPr-amd)2(g) → Ni(iPr-amd)2*", "values": "as above"}, {"step": "Ni(iPr-amd)2* → Ni(iPr-amd)* + iPr-amd*", "values": "as above"}, {"step": "Ni(iPr-amd)* → Ni(CH3CH(CH3)NC(CH3)NC(CH3)CH3)* + H*", "times": "2", "values": "as above"}, {"step": "Ni(CH3CH(CH3)NC(CH3)NC(CH3)CH3)* → Ni* + CH3CH(CH3)NC(CH3)NC(CH3)CH3*", "times": "2", "values": "as above"}, {"step": "Ni* + iPr-amd* → Ni(iPr-amd)*", "rev-vdW-DF2": [-0.05, 0.47, 7.7, 8.5, 9.2], "r²SCAN+rVV10": [-0.2, 0.39, 8.6, 9.3, 9.8], "optB88-vdW": [0.04, 0.56, 6.8, 7.8, 8.5], "RPBE": [0.25, 0.45, 8.0, 8.8, 9.4], "bonds_at_the_saddle": "Ni–N 2.84 Å", "log10_prefactor": 12.7}, {"step": "CH3CH(CH3)NC(CH3)NC(CH3)CH3* → CH3CH(CH3)NC(CH3)NC(CH3)CH3(g)", "times": "2", "values": "as above"}, {"step": "2 H* → H2*", "values": "as above"}, {"step": "H2* → H2(g)", "values": "as above"}, {"step": "Ni* → Ni(s)", "values": "as above"}]}, "by_thermodynamics": {"about": "Each reactant's most favourable overall reaction by itself or with the film, whatever its rate, among the calculated solids and this network's gases, by rev-vdW-DF2's free energy at 300 °C.", "Ni(iPr-amd)2": {"reaction": "15 Ni2Si(s) + Ni(iPr-amd)2(g) → Ni31Si12(s) + Si3N4(s) + 15/2 C(s) + 17/2 CH4(g)", "electronic energy, and free energy at 200, 300 and 400 °C with each gas at 1 bar, in eV": {"rev-vdW-DF2": [-9.05, -14.15, -15.05, -15.93], "r²SCAN+rVV10": [-9.67, -14.78, -15.68, -16.55], "optB88-vdW": [-9.97, -15.07, -15.97, -16.85], "RPBE": [-8.46, -13.56, -14.46, -15.34]}, "agreement": "The functionals agree on the sign at 300 °C, where they differ by up to 1.51 eV, or 10% of its mean size."}, "Si2H6": {"reaction": "2 Ni2Si(s) + Si2H6(g) → 4 NiSi(s) + 3 H2(g)", "electronic energy, and free energy at 200, 300 and 400 °C with each gas at 1 bar, in eV": {"rev-vdW-DF2": [-1.3, -2.25, -2.41, -2.59], "r²SCAN+rVV10": [-1.14, -2.08, -2.25, -2.43], "optB88-vdW": [-1.09, -2.03, -2.2, -2.38], "RPBE": [-0.76, -1.7, -1.87, -2.04]}, "agreement": "The functionals agree on the sign at 300 °C, where they differ by up to 0.54 eV, or 25% of its mean size."}}, "decomposition_in_the_gas": {"method": "Single points in Gaussian bases in our DFT code, on PBE0-D3(BJ) structures, for the single steps that a search with the learned potential OrbMol-v2 found likeliest. Saddles have transition-state theory's rates, and bonds that break without one a ceiling, from rejoining at every collision. The rates are for 10 Pa of the vapour in 100 Pa of N2, and are forward ones alone, so less is lost where the products rejoin. Surfaces, chains and routes of several steps aren't counted, and can be far faster. Against 5 measured rates of silanes' and aluminium alkyls' eliminations at high pressure, the rates were off by a mean factor of 18.1 in ωB97M-V, 19.8 in PBE0-D3(BJ) and 86.0 in r²SCAN-D4. As free-energy barriers, in ωB97M-V, 8 differences between them of over 0.2 eV (0.68 on average) were 29% off, and 100% had the right sign. So ωB97M-V missed our pass mark (tenfold, with differences under 50% off and 85% right in sign). No transition metal's rate was checked, nor the slowing at low pressure. These rates aren't in the simulation.", "Ni(iPr-amd)2": {"no_result": "It isn't given here."}, "Si2H6": {"fastest_at_400_°C": "Si2H6 → SiH4 + SiH2", "doubts": ["Some of these results are doubtful; see the notes after them."], "log10 of the calculated channels' forward rate per second at 200, 300 and 400 °C": {"ωB97M-V": [-7.6, -3.8, -1.2], "PBE0-D3(BJ)": [-9.8, -5.4, -2.5], "r²SCAN-D4": [-9.9, -5.5, -2.6], "ωB97M(2)": [-8.0, -4.1, -1.5], "CCSD(T)": [-8.0, -4.1, -1.5]}, "notes_on_the_results": {"doubts": ["This molecule is one of the check's. At 327 °C and high pressure, ωB97M-V's rate for single molecules is 25 times too fast."]}}}}, "simulated_growth": {"about": "Simulated every 25 °C. Growth is the metal's atoms a nm² in the last cycle, and counts from 0.15. It's unlimited, as in chemical vapour deposition, if it's over 30 or if a dose of the precursor by itself still deposits over a quarter as much after 200 to 1,900 s of it, on the shared steps, which lack any traps or routes that this cycle's add. That deposit may then still be changing, by tenfold or more. What one reactant deposits otherwise is named at about that share, and etching is a net loss of the metal. Such rates assume an endless supply of gas. Self-limited growth needn't be saturated, since the cycle may clear the residues that stop a reactant by itself. A window is where growth is self-limited, the metal's share of the deposit is within 9 at.% of the film's, the precursor doesn't go on depositing with its residues, and no foreign solid is named. One is named only if it's favoured at the end of every dose (in unlimited growth, of the precursor's), among the elements and the incomplete set of compounds, nearly all binary, that were calculated. The face also has to hold over one atom a nm² of each of its foreign elements, even if only in whole ligands, so a solid may be favoured within a window too. Of several, the one that gains most for each of its atoms is named, though another may be more stable. Wherever growth passed those tests as self-limited, up to five cycles were also run with the precursor's dose 100 times as long, and likewise with that of any co-reactant with Al or Zn. The precursor's part of a deposit is its metal, and that co-reactant's is all the rest. Unless that part was then under 4.5 atoms a nm², or under 7.5 times the usual growth, whole runs followed with the dose 10 and 100 times as long, and one that swings gives its mean. A rise from one length to the next is steep if each usual dose's length adds over 0.15 atoms a nm², and over a quarter of the usual growth. Growth doesn't count as self-limited where that part passes 45 atoms a nm² (80 for the precursor on a metal, with a co-reactant of Si or B, or with one of Al or Zn where the precursor alone deposits under 0.15) with or after a steep rise, even if it then levels off. Where the hundredfold dose gave under 45, but over 13.5 and over 22.5 times the usual growth, a dose 1,000 times as long was run too, which counts only if its own rise is steep. All those runs start from the clean face, which a longer dose can poison sooner, so a rise can be missed. The amounts are given up to 400 °C, and not for the further runs. All four functionals put every checked deposition from a halide, a carbonyl or RuO4 too far uphill, by about half of its enthalpy's mean size, so a lack of growth, or etching, may be false even where they agree.", "doubt": "Any metal from the precursor by itself grows at this compound face's rates, though it would soon cover the face, so such growth may be false. The precursor's carbon has no sink in the model's main runs, so any that stays shuts the face, and limits the growth by assumption. A lack of deposition by the precursor alone, or a window's upper end, is therefore no sign that it's stable. In the other limit, if its carbon can also become graphite with no barrier, which may be too easy, the precursor alone first goes on depositing at 200 °C in rev-vdW-DF2. Only bare C atoms and chains become graphite, so any other fragments can jam the face, and delay that by over 100 K. Growth counts as self-limited at 175 °C in rev-vdW-DF2, but may not be saturated, since at up to 100 K less the deposit rises steeply with a longer dose. In rev-vdW-DF2 at 250 to 300 °C a dose converts or removes nearly all of the main solid in the one layer within reach, so with a deeper reach it might go on. Near or below the simulated amounts of Si*, DFT's layers rebuild the face or react, so their saturation is unsure, and a real face may go on reacting.", "rev-vdW-DF2": {"outcomes": {"50 °C": "self-limited growth, off the film's composition", "75 °C": "growth, off the film's composition, with solid C favoured; the deposit rises steeply with a longer dose of Ni(iPr-amd)2, to several layers", "100 to 150 °C": "no growth of Ni2Si, with solid C favoured", "175 °C": "self-limited growth, off the film's composition, with solid C favoured", "200 to 225 °C": "unlimited growth, off the film's composition, with solid C favoured; the precursor by itself deposits more if its residues can form Ni3C (which is unstable to its elements at 300 °C, and so stands for an impure film)", "250 to 300 °C": "unlimited growth, off the film's composition, with solid C favoured; a dose converts or removes nearly all of the main solid within reach, so the amounts may depend on that assumed depth", "325 to 375 °C": "unlimited growth, off the film's composition, with solid C favoured", "400 to 650 °C": "unlimited growth, off the film's composition, with solid C favoured; the precursor by itself deposits more if its residues can form Ni3C (which is unstable to its elements at 300 °C, and so stands for an impure film)"}, "°C": [100, 150, 200, 250, 300, 350, 400], "Ni in a cycle": [0.11, 0.1, 1.3, 26, 100, 170, 680], "Si in a cycle": [0.22, 0.2, 2.7, 52, 210, 350, 1400], "Ni from the precursor alone, with no sink for its carbon": [0.029, 0.029, 0.65, 10, 73, 220, 700], "the same if its residues can form solids": [0.029, 0.031, 0.86, 12, 66, 240, 880], "Ni from the precursor alone, if its residues can form solids, and its carbon graphite, with no barrier": [0.029, 0.032, 0.86, 12, 47, 230, 900], "atoms a nm² in a cycle with longer doses of Ni(iPr-amd)2": {"50 °C": {"times as long": [1, 10, 100, 1000], "Ni": [0.34, 13, 33, 59], "Si": [0.68, 13, 18, 28]}, "75 °C": {"times as long": [1, 10, 100], "Ni": [0.18, 33, 54], "Si": [0.36, 63, 67]}, "175 °C": {"times as long": [1, 10, 100, 1000], "Ni": [0.2, 27, 43, 110], "Si": [0.41, 54, 86, 230]}}, "still_changing_in_the_last_cycle": "50 to 150 and 200 °C", "earlier_cycles_that_did_grow_where_the_last_doesn't,_if_ten_or_more": {"100 °C": 63, "125 °C": 49, "150 °C": 49}, "C left in broken ligands by its first dose": [16, 15, 16, 15, 14, 9.9, 9.8]}, "r²SCAN+rVV10": {"outcomes": {"50 °C": "no growth of Ni2Si", "75 to 225 °C": "no growth of Ni2Si, with solid C favoured", "250 °C": "unlimited growth, off the film's composition, with solid C favoured", "275 to 650 °C": "unlimited growth, off the film's composition, with solid C favoured; the precursor by itself deposits more if its residues can form Ni3C (which is unstable to its elements at 300 °C, and so stands for an impure film)"}, "°C": [100, 150, 200, 250, 300, 350, 400], "Ni in a cycle": [0, 0, 0.0094, 0.18, 2.4, 5.8, 18], "Si in a cycle": [0, 0, 0.019, 0.35, 4.8, 12, 36], "Ni from the precursor alone, with no sink for its carbon": [0, 0, 0, 0.086, 1.2, 5.8, 17], "the same if its residues can form solids": [0, 0, 0, 0.14, 1.5, 8.4, 22], "Ni from the precursor alone, if its residues can form solids, and its carbon graphite, with no barrier": [0, 0, 0, 0.13, 1.4, 7.8, 40], "C left in broken ligands by its first dose": [16, 16, 15, 15, 15, 12, 13], "at_225_°C_where_the_cycles_give_no_growth": {"left_on_each_nm2": {"Si*": 15, "CH2C(CH)NC(CH3)NC(CH2)CH2*": 1.9, "C2*": 0.12}, "most_limiting_step": "CH3CH(CH3)NC(CH3)NC(CH3)CH3* → CH3CH(CH3)NC(CH3)NC(CH3)CH3(g), in the dose and purge of Ni(iPr-amd)2. Its barrier on the bare face is 2.80 eV. Made ten times faster both ways, it raises the growth a few cycles later from 0.049 to 0.22, the most of 12 tried that pile up no residue. Over the last 20 of 200 more cycles the mean growth is 0.2 with that haste, and 0.05 without."}}, "optB88-vdW": {"outcomes": {"50 to 100 °C": "no growth of Ni2Si, with solid C favoured", "125 °C": "unlimited growth, off the film's composition, with solid C favoured", "150 °C": "growth, off the film's composition, with solid C favoured; a dose converts or removes nearly all of the main solid within reach, so the amounts may depend on that assumed depth; the deposit rises steeply with a longer dose of Ni(iPr-amd)2, to several layers", "175 to 275 °C": "unlimited growth, off the film's composition, with solid C favoured; a dose converts or removes nearly all of the main solid within reach, so the amounts may depend on that assumed depth", "300 to 650 °C": "unlimited growth, off the film's composition, with solid C favoured"}, "°C": [100, 150, 200, 250, 300, 350, 400], "Ni in a cycle": [0.075, 23, 72, 92, 130, 490, 2000], "Si in a cycle": [0.15, 46, 140, 180, 260, 980, 4000], "Ni from the precursor alone, with no sink for its carbon": [12, 4.7, 3.7, 28, 180, 510, 2000], "Ni from the precursor alone, if its residues can form solids, and its carbon graphite, with no barrier": [12, 4.7, 3.7, 28, 190, 500, 2100], "atoms a nm² in a cycle with longer doses of Ni(iPr-amd)2": {"150 °C": {"times as long": [1, 10, 100], "Ni": [23, 77, 530], "Si": [46, 150, 1100]}}, "still_changing_in_the_last_cycle": "175 to 200 °C", "earlier_cycles_that_did_grow_where_the_last_doesn't,_if_ten_or_more": {"50 °C": 13, "100 °C": 11}, "C left in broken ligands by its first dose": [18, 18, 18, 18, 18, 8.5, 7.9], "at_100_°C_where_the_cycles_give_no_growth": {"left_on_each_nm2": {"Si*": 15, "CH2C(CH2)NC(CH3)NC(CH2)CH2*": 1.8, "CH2C(CH)NC(CH3)NC(CH2)CH2*": 0.097}, "most_limiting_step": "iPr-amd* → CH3CH(CH3)NC(CH3)NC(CH3)CH3* + H*, in the dose and purge of Ni(iPr-amd)2. Its barrier on the bare face is 1.12 eV. Made ten times faster both ways, it raises the growth a few cycles later from 0.074 to 0.48, the most of 12 tried that pile up no residue. Over the last 20 of 200 more cycles the mean growth is 0.53 with that haste, and 0.068 without."}}, "RPBE": {"outcomes": {"50 to 650 °C": "no growth of Ni2Si"}, "°C": [100, 150, 200, 250, 300, 350, 400], "Ni in a cycle": [0, 0, 0, 0, 0, 0, 0], "Si in a cycle": [0, 0, 0, 0, 0, 0, 0], "Ni from the precursor alone, with no sink for its carbon": [0, 0, 0, 0, 0, 0, 0], "Ni from the precursor alone, if its residues can form solids, and its carbon graphite, with no barrier": [0, 0, 0, 0, 0, 0, 0], "C left in broken ligands by its first dose": [0, 0, 0, 0, 0, 0, 0], "at_400_°C_where_the_cycles_give_no_growth": {"left_on_each_nm2": {"Si*": 15}, "most_limiting_step": "Ni(iPr-amd)2* → Ni(iPr-amd)* + iPr-amd*, in the dose and purge of Ni(iPr-amd)2. Its barrier on the bare face is 0.37 eV. Made ten times faster both ways, it raises the growth a few cycles later from 5.3e-08 to 5e-07, the most of 12 tried that pile up no residue. Over the last 20 of 200 more cycles the mean growth is 5e-07 with that haste, and 5.3e-08 without."}}, "rev-vdW-DF2, if every adsorbate crowds every other": {"50 to 125 °C": "unlimited growth, off the film's composition", "150 to 600 °C": "no growth of Ni2Si", "625 to 650 °C": "no growth of Ni2Si; the precursor by itself deposits more if its residues can form Ni3C (which is unstable to its elements at 300 °C, and so stands for an impure film)"}}, "one_simulated_cycle": {"about": "Cycle 100 of rev-vdW-DF2's simulation at 75 °C, on each nm². Only the largest amounts are given.", "doses": [{"dose": "Ni(iPr-amd)2", "gases_given_off_less_taken_up": {"CH3CH(CH3)NC(CH3)NC(CH3)CH3(g)": 0.36, "Ni(iPr-amd)2(g)": -0.18, "H2(g)": 0.18}, "left_after_its_purge": {"Si*": 15, "CH2C(CH2)NC(CH3)NC(CH2)CH2*": 1.8, "CH2C(CH)NC(CH3)NC(CH2)CH2*": 0.12}, "change_in_solids": {"NiSi2(s)": 0.18}}, {"dose": "Si2H6", "gases_given_off_less_taken_up": {"H2(g)": 0.55, "Si2H6(g)": -0.18}, "left_after_its_purge": {"Si*": 15, "CH2C(CH2)NC(CH3)NC(CH2)CH2*": 1.8, "CH2C(CH)NC(CH3)NC(CH2)CH2*": 0.13}, "change_in_solids": {}}]}, "simulated_window_up_to_400_°C": {"rev-vdW-DF2": "none", "r²SCAN+rVV10": "none", "optB88-vdW": "none", "RPBE": "none", "agreement": "No functional has one.", "rev-vdW-DF2, if every adsorbate crowds every other": "none", "self-limited growth, without the window's other conditions": {"rev-vdW-DF2": "50 and 175 °C", "r²SCAN+rVV10": "none", "optB88-vdW": "none", "RPBE": "none"}}}